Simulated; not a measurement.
{"title": "A matched pair for the selective deposition of Ru: Ru(dmpd)₂, with Hacac as the inhibitor, on Ru(0001) and on SiOCH", "precursor": "Ru(dmpd)₂ [bis(2,4-dimethylpentadienyl)ruthenium]", "inhibitor": "Hacac [acetylacetone (enol)]", "co-reactant": "H₂ [hydrogen]", "series": ["Selective deposition: each precursor, after Hacac [acetylacetone (enol)], on two surfaces. The first is bare Ru(0001), and the second is methylated amorphous SiO₂ (a model of SiOCH), with 2.8 Si–CH₃ and 1.4 OH per nm²", "Selective deposition: Ru(dmpd)₂ [bis(2,4-dimethylpentadienyl)ruthenium], after each inhibitor, on two surfaces. The first is bare Ru(0001), and the second is methylated amorphous SiO₂ (a model of SiOCH), with 2.8 Si–CH₃ and 1.4 OH per nm²"], "method": "Plane-wave PAW DFT, on periodic slabs. Learned potentials quenched any glass and proposed the poses and paths, and r²SCAN+rVV10 refined the lowest, so it gives the structures, bond lengths and charges. The other functionals' energies are single points on those structures, with hybrids only where the slab has a gap. A lower pose or path may exist, and only a few sorts of first reaction were searched. On a layer those were up to three sorts at what is left of the surface, and one attack on the inhibitor.", "known_errors": "Such calculations failed our test of whether they predict a measured selectivity. A kinetic rule, which we fixed beforehand, turned their energies into a call of growth on one surface, on the other, or with no selectivity. It was right for 22 of 50 published cases (44%), where always saying “no selectivity” is right for 25. Of the 25 selective cases it got 6 and had 3 backwards, and it called 9 of the other 25 selective. Where all the functionals agreed it was right for 19 of 38. On 24 further cases it got 11, as does that same guess. This tests the slabs, the energies and that rule together, and says nothing of any one energy's accuracy. The simpler comparisons of rates that are given here weren't tested themselves, and neither they nor the methods' agreement should be read as a forecast of whether or where a film grows. Each surface is one small, ideal patch, which is taken to stay as it is. A rate is that of the most reactive site that was found, however scarce, so a face with few such sites can seem as reactive as one with many. Steps, grain boundaries, dirt, later reactions, the precursor's decomposition in the gas and the growth of nuclei are left out, so a ratio of first steps' rates isn't a film's selectivity. This method's transition states missed our check against measurements: r²SCAN+rVV10 put 18 of 19, mostly of small molecules on silicon and metals, lower against the gas than experiments do, and was off by 0.38 eV on average (76% of their mean size, or 3.7 decades in a rate at 250 °C), and rev-vdW-DF2 by 0.30 eV (59%). A second check judged r²SCAN+rVV10's mean errors by pass marks that we fixed beforehand. Its measurements are mostly of small molecules, and its desorptions mostly of weakly bound ones, near 200 K. The 55 free-energy barriers to desorption from metals were 22% off, mostly too high, which passes, but is no better than guessing one value for all (rev-vdW-DF2 was 30% off, mostly too low, and misses). Without Au and Ag r²SCAN+rVV10's error is 32%, which would miss. The 31 on bare oxides and graphite were 18% off, which passes (rev-vdW-DF2 was 29% off, and misses). The 20 prefactors of desorption were 1.5 decades off, mostly too high, which only just passes, but is no better than guessing one value for all. The 16 free-energy barriers to a first reaction on metals were 26% off, mostly too low, which misses (rev-vdW-DF2 was 26% off, mostly too low, and misses). The 14 free-energy barriers to a layer's decomposition on metals were 51% off, mostly too high, which misses, and is no better than guessing one value for all (rev-vdW-DF2 was 50% off, and misses). The worst was four times too high, in a perfect layer that left its fragments no free site, and 3 more layers gave no value. The 10 chances that a precursor reacts at a collision were 4.2 decades off, too high in 8, which misses, and is no better than guessing one value for all (rev-vdW-DF2 was 4.0 decades off, too high in 8, and misses). About half of those references are our estimates from the dose that saturates a face, whereas the calculation is for its best site. The 12 chances that H₂ or CH₄ reacts at a collision with a metal were 1.6 decades off, too high in 12, which passes (rev-vdW-DF2 was 1.0 decades off, too high in 10, and passes). The 43 full layers' densities were 27% off, which misses. On metals the outcome was right for 42 of 43 molecules that react on heating, and 18 of 27 that leave whole, which misses. Another 5 of its slowest cases hadn't ended. No rate was checked for a precursor of Mo, Ru or Hf, on a native oxide, or for any precursor on a layer. The SiOCH slab may not be in its lowest form. ", "definitions": "Energies are electronic ones, in eV, with no zero-point term. A binding energy, a top and a reaction energy count from the surface and the molecule apart, and are negative where they lie lower. A reaction's top is its highest saddle, or what stands in for one, and its products may lie higher still. Its barrier is that top above the whole molecule's bound state, as it's given. No barrier was searched between that state and the gas or a path's start, so the desorption barrier is taken as the binding's size. A reaction's values are those of the site where its path was followed, and its product may lie lower at another. A table of the fastest reaction's rates takes each method's own fastest at each temperature. But on a layer each reaction's way in from the gas was followed too, and gives the top where it's the harder step. A layer's loss counts from the intact layer, with any co-reactant apart. It's that of one of the better-held molecules, so a weaker one may go sooner, and the last ones later. A method that has no value for it is given r²SCAN+rVV10's in the fates. Those and the uptakes are a freshly dosed layer's, before any co-reactant. A star marks what is bound to the surface, and ·H a molecule or ligand that has taken up a hydrogen.", "rates": {"about": "Rates are by transition-state theory, from each named method's energies on r²SCAN+rVV10's structures, with a value for each temperature. The spread is the range of the methods' logarithms. rev-vdW-DF2 and optB88-vdW are close kin, so their agreement shows little. Gases are ideal, with their translation, rigid rotation, symmetry number and spin. Calculated vibrations are r²SCAN+rVV10's harmonic ones, of the whole molecule and of the surface's light atoms that it engages. A small imaginary one counts as real, and any under 50 cm⁻¹ is raised to that. Estimated vibrations come from a rule of ours, which turns a gas's rigid motions into soft vibrations and is fitted to calculated ones, so their prefactors are only typical ones. On 919 calculated states, most of them outside that fit, it misses the free energy's thermal part by 12% on average (about 13-fold in a rate at 280 °C), and by far more with bulky ligands, so it's shifted to match a like calculated state where there is one. For a bulky precursor that is bonded or reacting on an insulator's layer, that shift instead comes from fits of ours to how tightly its structure is held, made on about 4,000 calculated states. With each face left out in turn, they miss those states' thermal part by 5% on average (about threefold in a rate at 250 °C). They're less sure in the most crowded states, and at a top that is no saddle. On a conductor's layer the same fits are used, and are less sure, since they were made on insulators. They're corrected there by half of their mean miss on the clean face, for that precursor or else for others. Every site is taken to cover 0.2 nm², to match the calculated one, to ignore its neighbours and to trap each molecule that strikes it while it's empty. Desorption follows from that by detailed balance. “At once” marks a constant over kT/h, about 10¹³ s⁻¹, where this theory fails and no spread is given. A reaction's rate is how fast an unreacted site is converted for good, if that were its only reaction. A product can fall back until its by-product leaves, or until a further step uses it up, which is assumed to take a second. Only the time that a site spends unreacted is counted, so a rate can exceed that step's. A layer's group that leaves as a molecule counts as lost only once it's in the gas. An H atom that splits off an arriving molecule on a metal is assumed not to return. The rate includes the wait for a molecule, so it can't exceed the collisions, and methods that all reach that limit may still differ on the barrier. Tunnelling, other conformers and a weakly bound molecule's free gliding are left out, so the spread isn't the whole error. These are single steps on an ideal face, and not rates of growth.", "celsius": [150, 250, 350], "pressures_Pa": {"precursor": 10, "inhibitor": 100, "co-reactant": 100}}, "surfaces": {"Ru(0001)": {"is": "bare Ru(0001)", "work_function_eV": {"r²SCAN+rVV10": 5.15}}, "SiOCH": {"is": "methylated amorphous SiO₂ (a model of SiOCH), with 2.8 Si–CH₃ and 1.4 OH per nm²", "note": "This is one patch of 1.5 nm² of one glass, whose sites differ from each other and from other patches'. It has strained small rings, and hollows about 5 Å deep. Its methyls are all on top, where a real low-k film also has them inside, and often pores.", "slab's_band_edges_from_the_vacuum_eV": {"r²SCAN+rVV10": {"highest_filled": -7.73, "lowest_empty": -1.43}, "HSE06-D3(BJ)": {"highest_filled": -8.57, "lowest_empty": -1.24}}}}, "precursor_on_the_clean_surfaces": {"Ru(0001)": {"doubts": ["Some of these results are doubtful; see the notes after them."], "whole_molecule": {"shortest_distances_Å": {"its Ru to the face's Ru": 2.62, "its C to the face's Ru": 2.16}, "its_most_stretched_bond": "Ru–C, by 91%", "bader_charge_of_the_bound_molecule_e": -0.93, "binding_energy_eV": {"r²SCAN+rVV10": -3.71, "rev-vdW-DF2": -3.01, "optB88-vdW": -2.71, "spread": "1.00 eV (27%)"}, "vibrations": "calculated", "desorption": {"log10_prefactor_per_second_at_250_C": 19.7, "log10_rate_constant_per_second": {"r²SCAN+rVV10": [-27.1, -18.2, -12.1], "rev-vdW-DF2": [-18.8, -11.4, -6.5], "optB88-vdW": [-15.1, -8.5, -4.0], "spread": [12.0, 9.7, 8.1]}}}, "fastest_reaction_by_r²SCAN+rVV10_at_250_C": {"equation": "Ru(dmpd)₂ → C₁₄H₂₁Ru* + H*, by C–H scission", "doubts": ["Some of these results are doubtful; see the notes after them."], "sort": "scission of one of its C–H bonds", "lengths_at_its_top_Å": {"C–H, parting": 1.42}, "bader_charge_of_the_gas's_atoms_at_its_end_e": -1.31, "barrier_eV": {"r²SCAN+rVV10": 0.06, "rev-vdW-DF2": 0.06, "optB88-vdW": 0.1, "spread": "0.04 eV"}, "top_eV": {"r²SCAN+rVV10": -3.65, "rev-vdW-DF2": -2.96, "optB88-vdW": -2.6, "spread": "1.05 eV (29%)"}, "reaction_energy_eV": {"r²SCAN+rVV10": -4.45, "rev-vdW-DF2": -3.7, "optB88-vdW": -3.37, "spread": "1.08 eV (24%)"}, "vibrations": "calculated", "notes_on_the_results": {"doubts": ["On its path the molecule comes near its periodic image, so the values include that contact.", "Its reaction energy is that of a lower form of the product, to which no way was calculated."]}}, "log10_rate_of_the_fastest_reaction_per_site_per_second": {"r²SCAN+rVV10": [4.2, 4.1, 4.1], "rev-vdW-DF2": [4.2, 4.1, 4.1], "optB88-vdW": [4.2, 4.1, 4.1], "spread": [0.0, 0.0, 0.0]}, "notes_on_the_results": {"doubts": ["The bound molecule comes within 2.5 Å of its periodic image, so its energy includes that contact.", "The bound molecule has a bond far longer than in the gas (Ru–C, by 91%), so it's only loosely called whole. Its binding, and the barriers that count from it, are those of a molecule that has already opened or partly come apart."]}}}, "inhibitor_on_the_clean_surfaces": {"Ru(0001)": {"whole_molecule": {"shortest_distances_Å": {"its C to the face's Ru": 2.18, "its O to the face's Ru": 2.11, "its H to the face's Ru": 1.83}, "its_most_stretched_bond": "C–H, by 9%", "bader_charge_of_the_bound_molecule_e": -0.6, "binding_energy_eV": {"r²SCAN+rVV10": -2.17, "rev-vdW-DF2": -1.67, "optB88-vdW": -1.52, "spread": "0.65 eV (30%)"}, "vibrations": "calculated", "desorption": {"log10_prefactor_per_second_at_250_C": 20.0, "log10_rate_constant_per_second": {"r²SCAN+rVV10": [-6.1, -1.1, 2.3], "rev-vdW-DF2": [-0.2, 3.7, 6.3], "optB88-vdW": [1.5, 5.1, 7.5], "spread": [7.6, 6.2, 5.2]}}}, "fastest_reaction_by_r²SCAN+rVV10_at_250_C": {"equation": "Hacac → C₅H₇O₂* + H*, by C–H scission", "doubts": ["Some of these results are doubtful; see the notes after them."], "sort": "scission of one of its C–H bonds", "lengths_at_its_top_Å": {"C–H, parting": 1.39}, "bader_charge_of_the_gas's_atoms_at_its_end_e": -1.01, "barrier_eV": {"r²SCAN+rVV10": 0.03, "rev-vdW-DF2": 0.03, "optB88-vdW": 0.06, "spread": "0.03 eV"}, "reaction_energy_eV": {"r²SCAN+rVV10": -3.0, "rev-vdW-DF2": -2.44, "optB88-vdW": -2.28, "spread": "0.72 eV (24%)"}, "vibrations": "calculated", "notes_on_the_results": {"doubts": ["Its reaction energy is that of a lower form of the product, to which no way was calculated."]}}, "log10_rate_of_the_fastest_reaction_per_site_per_second": {"r²SCAN+rVV10": [5.4, 5.4, 5.3], "rev-vdW-DF2": [5.4, 5.4, 5.3], "optB88-vdW": [5.4, 5.4, 5.3], "spread": [0.0, 0.0, 0.0]}, "other_reactions": [{"equation": "Hacac → acac* + H*, by O–H scission", "doubts": ["Some of these results are doubtful; see the notes after them."], "r²SCAN+rVV10": {"reaction_energy_eV": -2.68}, "notes_on_the_results": {"doubts": ["Its reaction energy is that of a lower form of the product, to which no way was calculated."]}}]}, "SiOCH": {"cell": "1.45 nm², 109 atoms before the gas, 1×1 k-points and 540 eV", "whole_molecule": {"shortest_distances_Å": {"its O to the face's H": 1.67}, "bader_charge_of_the_bound_molecule_e": 0.04, "binding_energy_eV": {"r²SCAN+rVV10": -0.84, "rev-vdW-DF2": -0.79, "optB88-vdW": -1.01, "HSE06-D3(BJ)": -0.89, "ωB97M-V": -0.87, "spread": "0.22 eV (26%)"}, "vibrations": "calculated", "desorption": {"log10_prefactor_per_second_at_250_C": 17.5, "log10_rate_constant_per_second": {"r²SCAN+rVV10": [8.8, 10.5, 11.6], "rev-vdW-DF2": [9.4, 11.0, 12.0], "optB88-vdW": [6.8, 8.9, 10.3], "HSE06-D3(BJ)": [8.2, 10.0, 11.2], "ωB97M-V": [8.5, 10.2, 11.4], "spread": [2.6, 2.1, 1.7]}}}, "fastest_reaction_by_r²SCAN+rVV10_at_250_C": {"equation": "OH* + Hacac → acac* + H₂O", "doubts": ["Its top is the highest structure on the lowest way through all that DFT's search calculated, and may be no true saddle.", "Some of these results are doubtful; see the notes after them."], "sort": "condensation of its O–H with the face's O–H group", "lengths_at_its_top_Å": {"O–H, parting": 2.33, "Si–O, parting": 2.37, "H–O, forming": 0.98, "Si–O, forming": 1.65}, "barrier_eV": {"r²SCAN+rVV10": 1.14, "rev-vdW-DF2": 1.24, "optB88-vdW": 1.19, "HSE06-D3(BJ)": 1.22, "ωB97M-V": 1.07, "spread": "0.17 eV (15%)"}, "reaction_energy_with_the_by_product_in_the_gas_eV": {"r²SCAN+rVV10": 0.31, "rev-vdW-DF2": 0.36, "optB88-vdW": 0.1, "HSE06-D3(BJ)": 0.22, "ωB97M-V": 0.09, "spread": "0.27 eV (87%)"}, "the_same_with_the_product_settled_to_a_lower_form_which_the_rates_do_not_use_eV": {"r²SCAN+rVV10": 0.0, "rev-vdW-DF2": 0.05, "optB88-vdW": -0.13, "HSE06-D3(BJ)": -0.03, "ωB97M-V": -0.12, "spread": "0.18 eV"}, "desorption_barrier_of_the_by_product_eV": {"r²SCAN+rVV10": 0.28, "rev-vdW-DF2": 0.21, "optB88-vdW": 0.26, "HSE06-D3(BJ)": 0.23, "ωB97M-V": 0.26, "spread": "0.07 eV (25%)"}, "vibrations": "calculated", "log10_prefactor_per_second_at_250_C": 11.7, "notes_on_the_results": {"doubts": ["An approximate top stands in for its transition state, so its rate is rough."]}}, "log10_rate_of_the_fastest_reaction_per_site_per_second": {"r²SCAN+rVV10": [-5.6, -4.7, -4.0], "rev-vdW-DF2": [-7.5, -6.2, -5.3], "optB88-vdW": [-4.3, -3.6, -3.1], "HSE06-D3(BJ)": [-6.1, -5.0, -4.3], "ωB97M-V": [-4.4, -3.7, -3.2], "spread": [3.2, 2.6, 2.2]}, "other_reactions": [{"equation": "Hacac → acac* + H*, by O–H scission, opening one of the face's Si–O bonds", "r²SCAN+rVV10": {"reaction_energy_eV": -1.02}, "notes_on_the_results": {"doubts": ["A path with a saddle 0.10 eV lower was passed over, for its poorer product or its other stages."]}}]}}, "inhibitor_layers": {"Ru(0001)": {"form": "a layer of C₅H₇O₂ from Hacac, held by C–Ru and O–Ru bonds (Hacac → C₅H₇O₂* + ½ H₂)", "molecules_in_the_cell": 4, "molecules_per_nm2": 2.5, "height_Å": 4.5, "bonds_to_the_face": {"C–Ru": {"for_each_molecule": 3.0, "mean_Å": 2.25}, "O–Ru": {"for_each_molecule": 1.8, "mean_Å": 2.17}}, "share_of_the_face_hidden_from_above": 0.89, "widest_opening_from_above_Å": 1.5, "widest_opening_with_one_missing_Å": 3.9, "energy_of_adding_the_first_eV": {"r²SCAN+rVV10": -2.35, "rev-vdW-DF2": -1.91, "optB88-vdW": -1.8, "spread": "0.55 eV (23%)"}}, "SiOCH": {"form": "a layer of C₅H₇O₂ from Hacac, held by O–Si bonds, in place of some of the face's OH (Hacac + OH* → C₅H₇O₂* + H₂O)", "doubts": ["Some of these results are doubtful; see the notes after them."], "molecules_in_the_cell": 1, "molecules_per_nm2": 0.7, "height_Å": 2.1, "bonds_to_the_face": {"O–Si": {"for_each_molecule": 2.0, "mean_Å": 1.8}}, "share_of_the_face_hidden_from_above": 0.25, "widest_opening_from_above_Å": 8.6, "face's_protons_left_in_the_cell": {"O–H": 1}, "energy_of_adding_the_first_eV": {"r²SCAN+rVV10": 0.0, "rev-vdW-DF2": 0.04, "optB88-vdW": -0.14, "HSE06-D3(BJ)": -0.03, "ωB97M-V": -0.12, "spread": "0.18 eV"}, "notes_on_the_results": {"doubts": ["By r²SCAN+rVV10 this form wouldn't be taken up in 100 s at 100 Pa and then stay for a second, between 100 and 300 °C, so the layer may not form.", "The layer that we call full hides 25% of the face, not counting the face's own groups, and has an opening 8.6 Å wide. Molecules in another form might fill that."]}}}, "precursor_on_a_full_layer": {"Ru(0001)": {"cell": "1.57 nm², with 156 atoms in the slab and its layer, 2×2 k-points and a cutoff of 540 eV", "whole_molecule": {"shortest_distances_Å": {"its H to an inhibitor's O": 2.52}, "height_of_its_Ru_above_the_undisturbed_layer's_highest_heavy_atom_Å": 0.9, "bader_charge_of_the_bound_molecule_e": 0.01, "binding_energy_eV": {"r²SCAN+rVV10": -0.85, "rev-vdW-DF2": -0.72, "optB88-vdW": -1.01, "spread": "0.29 eV (34%)"}, "vibrations": "estimated", "desorption": {"log10_prefactor_per_second_at_250_C": 18.9, "log10_rate_constant_per_second": {"r²SCAN+rVV10": [10.2, 11.9, 13.0], "rev-vdW-DF2": [11.6, "at once", "at once"], "optB88-vdW": [8.3, 10.3, 11.7], "spread": [3.3, null, null]}}}, "fastest_reaction_by_r²SCAN+rVV10_at_250_C": {"equation": "Ru(dmpd)₂ → C₁₄H₂₁Ru* + H*, by C–H scission", "doubts": ["Some of these results are doubtful; see the notes after them."], "sort": "scission of one of its C–H bonds", "lengths_at_its_top_Å": {"C–H, parting": 1.6}, "barrier_eV": {"r²SCAN+rVV10": 1.47, "rev-vdW-DF2": 1.37, "optB88-vdW": 1.31, "spread": "0.16 eV (11%)"}, "top_eV": {"r²SCAN+rVV10": 0.62, "rev-vdW-DF2": 0.64, "optB88-vdW": 0.3, "spread": "0.34 eV (55%)"}, "reaction_energy_eV": {"r²SCAN+rVV10": 0.19, "rev-vdW-DF2": 0.26, "optB88-vdW": -0.1, "spread": "0.36 eV (189%)"}, "vibrations": "estimated", "log10_prefactor_per_second_at_250_C": 13.3, "notes_on_the_results": {"doubts": ["By r²SCAN+rVV10 at 250 °C its H could return within a second, so its rate holds only if that H is carried off.", "Its saddle wasn't followed down to the reactants and the products.", "The search moved inhibitors by up to 4.3 Å across the face, and the energies include that. No barrier to those moves was calculated, so the layer may block more than this shows."]}}, "log10_rate_of_the_fastest_reaction_per_site_per_second": {"r²SCAN+rVV10": [-7.1, -6.1, -5.4], "rev-vdW-DF2": [-7.4, -6.3, -5.6], "optB88-vdW": [-3.4, -3.1, -2.8], "spread": [4.0, 3.2, 2.8]}, "other_reactions": [{"equation": "[C₅H₆O₂]H* + Ru(dmpd)₂ → [C₅H₆O₂]Ru(dmpd)* + Hdmpd, where the inhibitor's group is in square brackets", "r²SCAN+rVV10": {"reaction_energy_with_the_by_product_in_the_gas_eV": 0.38}}]}, "SiOCH": "It wasn't calculated, since this layer isn't shown to stay at any of these temperatures, by any of the methods."}, "precursor_on_a_layer_with_one_molecule_missing": {"Ru(0001)": {"cell": "1.57 nm², with 142 atoms in the slab and its layer, 2×2 k-points and a cutoff of 540 eV", "whole_molecule": {"shortest_distances_Å": {"its H to the face's Ru": 2.58}, "height_of_its_Ru_above_the_undisturbed_layer's_highest_heavy_atom_Å": 2.3, "bader_charge_of_the_bound_molecule_e": -0.01, "binding_energy_eV": {"r²SCAN+rVV10": -1.09, "rev-vdW-DF2": -0.89, "optB88-vdW": -1.2, "spread": "0.31 eV (28%)"}, "vibrations": "estimated", "desorption": {"log10_prefactor_per_second_at_250_C": 18.9, "log10_rate_constant_per_second": {"r²SCAN+rVV10": [7.3, 9.5, 11.0], "rev-vdW-DF2": [9.7, 11.5, 12.6], "optB88-vdW": [5.9, 8.4, 10.1], "spread": [3.8, 3.1, 2.5]}}}, "fastest_reaction_by_r²SCAN+rVV10_at_250_C": {"equation": "Ru(dmpd)₂ → C₁₄H₂₁Ru* + H*, by C–H scission", "doubts": ["Some of these results are doubtful; see the notes after them."], "sort": "scission of one of its C–H bonds", "lengths_at_its_top_Å": {"C–H, parting": 1.52}, "barrier_eV": {"r²SCAN+rVV10": 0.83, "rev-vdW-DF2": 0.91, "optB88-vdW": 1.09, "spread": "0.26 eV (31%)"}, "top_eV": {"r²SCAN+rVV10": -0.26, "rev-vdW-DF2": 0.02, "optB88-vdW": -0.11, "spread": "0.28 eV (108%)"}, "reaction_energy_eV": {"r²SCAN+rVV10": -0.91, "rev-vdW-DF2": -0.59, "optB88-vdW": -0.73, "spread": "0.32 eV (35%)"}, "vibrations": "estimated", "log10_prefactor_per_second_at_250_C": 13.5, "notes_on_the_results": {"doubts": ["By r²SCAN+rVV10 at 250 °C its H could return within a second, so its rate holds only if that H is carried off."]}}, "log10_rate_of_the_fastest_reaction_per_site_per_second": {"r²SCAN+rVV10": [3.7, 2.8, 2.1], "rev-vdW-DF2": [0.5, 0.1, -0.2], "optB88-vdW": [2.0, 1.3, 0.9], "spread": [3.2, 2.7, 2.3]}}, "SiOCH": "It wasn't calculated, since this layer isn't shown to stay at any of these temperatures, by any of the methods."}, "comparison": {"about": "These are calculated steps on ideal slabs, and no forecast of whether or where a film grows, even where the methods agree. A rule that we built on such steps called 22 of 50 published cases of selective deposition rightly (44%), where always saying “no selectivity” gets 25. What follows comes from the same states as the rates above. The precursor's uptake is how often an empty site gains it for at least a second. Where the bound molecule stays that long, every collision is assumed to count, less any that a calculated saddle before that state turns back. Otherwise it's the collisions times the chance of its likeliest reaction that leaves its central atom there. It has a range where a product can fall back or carry that atom off, or where the whole molecule, if it ignored its neighbours, would fill most sites but leaves within a second, as the further step that uses that state up takes a second or no time. Where r²SCAN+rVV10 has a by-product leave within that second, its calculated exit is the further step, and gives no range. By our own criterion the inhibitor stays where a lone molecule takes the layer's form within 100 s at 100 Pa, and then can't return to the gas within a second. A form that loses an H to a metal, or an acidic one to a bare metallic nitride's N or a metal's adsorbed O (whose hop to the metal is assumed), stays instead unless it's over 0.2 eV uphill in free energy, with that H adsorbed or gone as H₂ at 0.1 Pa, and always where we lack the H's energy. The layer is then taken to be complete, unless heat removes one of its molecules, or takes one over the top of a scission on a metal (other than a β hydrogen's), within a second, which may only thin it, and the precursor then has no rate. Nor has it where a form that wouldn't last crosses such a top, or loses one of two fragments other than H, sooner than it returns to the gas. Otherwise, where no form stays the surface is taken to be clean, though a few molecules may still break there, and where only another form does, whose layer wasn't calculated, the precursor has no rate. A layer is full by our own cut-off on what a further molecule gains, and a missing molecule's site is as it was before the inhibitor came. Further bonds, cross-links and reactions of a molecule's leftover ligands are left out, and only a few sorts of loss were searched. A form that has given off a by-product is assumed not to return, though on a hydroxylated oxide it might, by taking a neighbouring OH's proton.", "the_inhibitor's_fate": {"Ru(0001)": {"note": "These leave out its decomposition, which has no calculated rate.", "r²SCAN+rVV10": ["stays unless it decomposes", "stays unless it decomposes", "stays unless it decomposes"], "rev-vdW-DF2": ["stays unless it decomposes", "stays unless it decomposes", "stays but may not fill its layer"], "optB88-vdW": ["stays unless it decomposes", "stays unless it decomposes", "stays but may not fill its layer"]}, "SiOCH": {"r²SCAN+rVV10": ["reacts too slowly to stay", "reacts too slowly to stay", "reacts too slowly to stay"], "rev-vdW-DF2": ["reacts too slowly to stay", "reacts too slowly to stay", "reacts too slowly to stay"], "optB88-vdW": ["reacts too slowly to stay", "reacts too slowly to stay", "reacts too slowly to stay"], "HSE06-D3(BJ)": ["reacts too slowly to stay", "reacts too slowly to stay", "reacts too slowly to stay"], "ωB97M-V": ["reacts too slowly to stay", "reacts too slowly to stay", "reacts too slowly to stay"]}}, "log10_of_the_precursor's_uptake_on_Ru(0001)_over_that_on_SiOCH": {"without the inhibitor": {"r²SCAN+rVV10": [10.8, 9.5, 8.7], "rev-vdW-DF2": [11.5, 10.2, 9.3], "optB88-vdW": [7.7, 7.0, 6.6], "spread": [3.8, 3.2, 2.7]}}, "at_250_C": {"the inhibitor": "By r²SCAN+rVV10, on Ru(0001) the inhibitor stays unless it decomposes, and on SiOCH it reacts too slowly to stay. On Ru(0001) no rate is given for the layer's loss by heat or H₂. On SiOCH the inhibitor would react in about 10^4.7 s, so a longer dose or a slightly lower barrier would leave some of it. On SiOCH the inhibitor's own barrier is rough, as its top is no saddle. The film's own surface is like Ru(0001), so in this model further doses of the inhibitor would fare on the film as they do there.", "without the inhibitor": "By r²SCAN+rVV10, on Ru(0001) the precursor binds by 3.7 eV and stays, and is assumed to be taken up at every collision, which is an upper limit, as any barrier on its way in is left out. On Ru(0001) its bound state already has a bond far longer than in the gas, and so is partly reacted. On SiOCH the precursor is taken up by reacting (O–H* + Ru(dmpd)₂ → O–Ru(dmpd)* + Hdmpd), at about 10^-5 s⁻¹. On SiOCH that reaction may have an easier way than the one that is given, so the rate may be too low. Its calculated uptake is at least tenfold faster on Ru(0001) by all 3 methods."}}, "run_times": {"about": "Measured hours of all the calculations that this pair draws on, most of which other records share. A card is a GPU.", "programs": ["dft", "dft", "PET-MAD-S 1.6.0", "dft-python", "simple-dftd3 1.7"], "r²SCAN+rVV10": {"core_hours": 1602.93, "card_hours": 0.41}, "rev-vdW-DF2": {"core_hours": 225.39}, "optB88-vdW": {"core_hours": 201.34}, "HSE06-D3(BJ)": {"core_hours": 12.66, "card_hours": 0.06}, "ωB97M-V": {"core_hours": 119.63, "card_hours": 0.14}, "searches, and other runs": {"core_hours": 611.55, "card_hours": 0.25}}}